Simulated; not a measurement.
{"formula": "HfZr5Pd6", "space_group": "C2/m", "property": "relaxed structure and formation energy", "method": {"name": "r²SCAN", "program": "dft", "known_error": "On alloys and other crystals with few anions or none in our tests, it missed measured formation enthalpies by 0.05 eV per atom and volumes by 1.5% on average. Its competing phases and elements may have used any of our builds. Put on one zero, their energies agreed within 0.13 meV per atom in nine of ten, but about one magnetic run in fifty ended in another state."}, "notes": ["The values with spin–orbit coupling rest on a further run, with no atom moved and the spins started along c. All the others leave it out.", "The hull is built from a list of measured and predicted phases of these elements, in the same method. Most of those were relaxed by a learned potential and then loosely by DFT, which in a few left the potential's cell as it was.", "In our tests the cohesive energies of 22 transition metals missed by 0.4 eV per atom on average, and a compound carries its elements' errors in proportion.", "The states at the Fermi level are averaged over about 0.1 eV.", "A label such as Zr1 counts that element's sites, in the structure's order.", "The formation energy is relative to hcp Hf, ω-Zr (lower in r²SCAN than its usual form) and fcc Pd (ferromagnetic in r²SCAN, unlike the real metal; the moments lower that metal by about 10 meV per Pd atom).", "Our list of phases has no other structure of this formula, so none was compared.", "r²SCAN can give a metal moments that are too large, or that the real one lacks, and can choose the wrong order."], "caution": "Some of these results are doubtful; see the notes after them.", "structure": {"cell": {"a": 14.017, "b": 7.107, "c": 4.673, "beta": 107.48}, "sites": [["Hf", "2a", 0, 0, 0], ["Zr", "2b", 0, 0.5, 0], ["Zr", "4i", 0.1879, 0, 0.6553], ["Zr", "4i", 0.3542, 0, 0.3433], ["Pd", "4h", 0, 0.2057, 0.5], ["Pd", "8j", 0.1651, 0.217, 0.1274]], "relaxed_in": "r²SCAN", "before_relaxation": {"source": "a calculated one from the Alexandria database", "space_group": "C2/m", "cell": {"a": 14.119, "b": 7.169, "c": 4.657, "beta": 107.43}, "sites": [["Hf", "2a", 0, 0, 0], ["Zr", "2b", 0, 0.5, 0], ["Zr", "4i", 0.1861, 0, 0.6695], ["Zr", "4i", 0.3537, 0, 0.3444], ["Pd", "4h", 0, 0.2078, 0.5], ["Pd", "8j", 0.1653, 0.2202, 0.148]]}}, "values": {"formation_energy_eV_per_atom": -0.629, "energy_above_hull_meV_per_atom": 52, "cohesive_energy_eV_per_atom": 5.58, "band_gap_eV": 0.0, "states_at_fermi_level_per_eV_per_atom": 0.69, "unenhanced_sommerfeld_coefficient_mJ_per_K2_per_mol_of_atoms": 1.63, "density_g_per_cm3": 9.52, "volume_Å3_per_atom": 18.5, "magnetic_order": "ferrimagnetic", "kind_of_order_is_decided_in_this_method": false, "net_moment_μB_per_formula_unit": 0.46, "formation_energy_with_spin_orbit_eV_per_atom": -0.629, "band_gap_with_spin_orbit_eV": 0.0, "states_at_fermi_level_with_spin_orbit_per_eV_per_atom": 0.69, "dimensions_of_bonding": 3, "is_polar": false, "nearest_neighbours_Å": {"Hf–Pd": 2.69, "Zr–Pd": 2.79, "Zr–Zr": 2.95}, "neighbours": {"Hf": "8 Pd (4 at 2.69 and 4 at 2.76 Å) and 6 Zr (2 at 3.39, 2 at 3.48 and 2 at 3.55 Å)", "Zr1": "4 Zr (2 at 2.95 and 2 at 3.13 Å), 8 Pd (4 at 2.99 and 4 at 3.14 Å) and 2 Hf at 3.55 Å", "Zr2": "8 Pd (2 at 2.79, 4 at 2.84 and 2 at 2.91 Å), 4 Zr (1 at 3.10, 1 at 3.36 and 2 at 3.60 Å) and 2 Hf at 3.39 and 3.48 Å", "Zr3": "8 Pd at 2.86 to 3.26 Å and 6 Zr at 2.95 to 3.60 Å", "Pd1": "2 Hf at 2.76 Å, 6 Zr (2 at 2.86, 2 at 2.91 and 2 at 3.14 Å) and 5 Pd (1 at 2.92, 2 at 3.14 and 2 at 3.29 Å)", "Pd2": "1 Hf at 2.69 Å, 7 Zr at 2.79 to 3.26 Å and 4 Pd at 3.00 to 3.29 Å"}, "lowest_mixture_of_other_formulas": [{"formula": "ZrPd", "space_group": "Cmcm", "share_of_atoms": 0.833, "formation_energy_eV_per_atom": -0.68, "structure_is_from": "the Materials Project"}, {"formula": "HfPd", "space_group": "Cmcm", "share_of_atoms": 0.167, "formation_energy_eV_per_atom": -0.684, "structure_is_from": "the Materials Project"}], "energy_above_that_mixture_meV_per_atom": 52}, "notes_on_the_results": {"notes": ["DFT reaches this structure both by itself and after a learned potential has taken the relaxation's first steps. No distortion of lower symmetry was looked for, except any that an order of spins or orbitals brings, so the crystal may be unstable against one.", "The magnetic order is undecided, since the lowest states are too close to rank with confidence.", "In its magnetic order, a distortion shifts atoms by up to 0.05 Å, which is averaged out in the structure that is given."]}, "run_times": {"relaxation_and_ground_state": ["The learned potential PET-MAD, first guess at the structure, which DFT may not use (12 atoms): 14 s on 4 vCPUs (Intel Xeon).", "r²SCAN single point, 4 runs (12 atoms): from 23 s (135 k-points, light settings) to 38 s (48 k-points, spin-polarised) on 4 vCPUs (Intel Xeon), summing to 2.0 min.", "r²SCAN single point, 37 runs: from 13 s (12 atoms, 144 k-points, spin-polarised, light settings) to 3.1 min (24 atoms, 96 k-points, spin-polarised, light settings) on 16 vCPUs, summing to 33 min.", "r²SCAN relaxation, 7 runs (12 atoms): from 15 s (192 k-points, 4 steps) to 3.4 min (480 k-points, spin-polarised, 6 steps) on 16 vCPUs, summing to 11 min.", "r²SCAN single point with band energies (12 atoms, 384 k-points, bands at 286 k-points, spin-polarised): 3.2 min on 16 vCPUs (Intel Xeon).", "r²SCAN single point with density of states (12 atoms, 96 k-points, 768-point k-mesh for the density of states, spin-polarised): 73 s on 16 vCPUs (Intel Xeon).", "r²SCAN+SOC single point with density of states (12 atoms, 96 k-points, 768-point k-mesh for the density of states): 4.7 min on 16 vCPUs (Intel Xeon).", "Together these used 14 vCPU-hours."]}}